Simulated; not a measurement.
{"formula": "CoPd2Te2", "space_group": "Ibam", "property": "core-level shift in X-ray photoemission", "of": {"line": "Co 2p", "reference": "CoTe₂, in space group 164"}, "method": {"name": "r²SCAN without spin–orbit coupling, with a core electron lifted to the Fermi level on one atom in a supercell of 80 atoms, and the valence electrons relaxed (ΔSCF). Our own script subtracts the reference crystal's result", "program": "VASP 6.6.1", "known_error": "Our only tests on magnets were ten lines of Fe, Co, Ni, NiO, Co₃Sn₂S₂, CuBi₂O₄ and VN (to which r²SCAN gives moments), of which divalent Cu's lay 1.5 eV below the measured one, and the others from 0.7 below to 0.4 above, while in ionic oxides without moments most lines were about 1 eV too high."}, "notes": ["A positive shift is a higher binding energy than the reference's. The initial-state part is from the level's depth in the ground state, and the screening part is positive where the hole is screened less well than in the reference. Satellites, vibrations and surfaces are left out.", "The level's depth is from the crystal's own cell, and the screening part from two runs of the supercell with the same settings, with the hole and without. There the hole's atom is a species of its own, and the others may have softer PAW files.", "The reference was calculated at its structure as relaxed in r²SCAN+rVV10.", "The remaining notes are on the crystal's structure and ground state.", "r²SCAN puts the magnetic metals Cr, Fe and Co too low in energy beside many of their compounds, so this crystal's energy above the hull may be too high."], "caution": "The crystal's structure or ground state is in some doubt; see the notes after the results.", "values": {"binding_energy_from_the_fermi_level_eV": 778.05, "binding_energy_shift_eV": -0.01, "initial_state_part_eV": 0.22, "screening_part_eV": -0.22, "counted_from": "the Fermi level", "reference_counted_from": "the Fermi level"}, "structure": {"cell": {"a": 6.307, "b": 11.152, "c": 5.219}, "sites": [["Co", "4a", 0, 0, 0.25], ["Pd", "8j", 0.1319, 0.3935, 0], ["Te", "8j", 0.2163, 0.1422, 0]], "relaxed_in": "r²SCAN", "starting_structure": "a calculated one from the Materials Project"}, "ground_state": {"method": "r²SCAN", "program": "our DFT code", "energy_above_hull_meV_per_atom": 72, "magnetic_order": "antiferromagnetic", "kind_of_order_is_decided_in_this_method": false}, "notes_on_the_results": {"notes": ["The spins were started in the crystal's antiferromagnetic order. The reference, CoTe₂, is calculated with no moments allowed, so any shift includes what the moments themselves do. The calculated moment on Co, if it is real, would split the line into a multiplet. That is left out, since the level is averaged over both spins, so a spectrum's tallest peak may lie elsewhere.", "The remaining notes are on the crystal's structure and ground state.", "The magnetic order is undecided, since the lowest states are too close to rank with confidence. DFT often gives a metal weak moments that the real one lacks, so this one's may not be real."]}, "run_times": {"this_property": ["VASP, r²SCAN ground state with its core levels, 2 runs: 1.9 min (3 atoms, 3,600 k-points) and 67 min (20 atoms, 252 k-points, spin-polarised) on 16 vCPUs.", "VASP, r²SCAN ΔSCF core-level binding energy from a ground state and a core-hole run, 2 runs: 18 min (54 atoms, 25 k-points) and 4.0 h (80 atoms, 3×3×3 k-mesh, spin-polarised) on 16 vCPUs (AMD EPYC).", "Together these used 87 vCPU-hours.", "Its runs, timed or not, include those on its reference."]}}